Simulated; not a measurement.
{"material": "amorphous SiO₂/largely crystalline HfO₂ with an oxide layer of 75% Ba and 25% Rb", "family": "dipole layers between amorphous silica and largely crystalline hafnia", "design": {"dopant": "Ba", "codopant": "Rb", "share": 25}, "added_cations_1e14_per_cm2": {"Ba": 5.44, "Rb": 1.81}, "method": "Learned potentials made this structure. NEP89 quenched the two films, and PET-MAD relaxed them, and then, with every mass set to 25 u, melted the middle of the stack at 5000 K, held it at 3200 K for 4.5 ps, cooled it to 1400 K in 9 ps and then to 100 K, and relaxed it. r²SCAN at 500 eV (PAW, Γ point, dipole correction) then relaxed it for up to 12 steps, towards 0.12 eV/Å. Atoms tagged 0 stayed where the potentials put them, and those tagged 2 moved as one body. The undoped stacks' and crystalline oxides' values were calculated beforehand in the DFT code, with the same PAW files. A threshold shift is the vacuum step of a blank, which is the same stack with a layer of HfO₂, less this stack's.", "check_against_measurements": "This method missed its check: for six elements, differences between mean shifts were 0.32 V off, where 0.25 was allowed and predicting no change gives 0.44. That supports a large change's direction, and not its size. The other quantities are unchecked. No measured shift was compared for Ba. No measured shift was compared for Rb.", "limits": "There is no silicon channel, gate metal or fixed charge, and the layer was put at the interface by hand. The potentials have no explicit long-range electrostatics. PET-MAD's energies favour large dipoles more than r²SCAN's do, so it probably exaggerates differences between layers. The slab's free faces can set its gap. The melt's height is fixed by an assumed volume for each oxide, which the added thickness mostly repeats.", "note": "This is one small glass. Its step scatters from glass to glass by 0.6 to 1.2 V, depending on the layer, so only the mean of many is a prediction. A state's shares are as the DFT code divides it among the atoms, and another division would give other shares.", "zero_of_the_shifts": "The blank only adds HfO₂ to HfO₂, which should shift nothing, yet its vacuum step lies 0.26 ± 0.05 V from that of the stack with no layer, for an unknown cause. So the zero of these shifts is unsure by about that much, and those from the blank were mostly more negative than the measured ones.", "threshold_shift_of_all_cells_V": {"mean": -1.419, "standard_error": 0.091, "cells": 123, "mean_from_the_stack_with_no_layer": -1.155}, "r2SCAN": {"vacuum_step_hafnia_less_silica_eV": -1.066, "slab_gap_eV": 3.742, "highest_filled_state_shares": {"O": 0.94, "Si": 0.05, "Hf": 0.0, "Ba": 0.0, "Rb": 0.01}, "lowest_empty_state_shares": {"O": 0.46, "Si": 0.01, "Hf": 0.16, "Ba": 0.32, "Rb": 0.05}, "threshold_shift_V": -0.454, "largest_force_left_eV_per_angstrom": 0.682, "dopants": {"Ba": {"effective_coordination_number": 4.82, "oxygen_bond_angstrom": 2.628, "share_of_its_oxygens_on_Si": 0.86, "share_of_its_oxygens_on_Hf": 0.23}, "Rb": {"effective_coordination_number": 5.23, "oxygen_bond_angstrom": 2.928, "share_of_its_oxygens_on_Si": 1.0, "share_of_its_oxygens_on_Hf": 0.0}}, "Si_O_Si_bridges": 40, "oxygens_on_one_Si": 16, "O_O_bonds": 0}, "structure_from_the_learned_potentials": {"cell_angstrom": [10.5, 10.5, 30.0], "elements": "O Si O Si O O O Si O O Si Si O O Si Si O Si O Si O O O O O O Si O O Si Si O Si O O O O O O O O O Si O Si Si Si Si O O O O O O O O Si Si O O O O Si Si O O Si O O O O Si O O Hf O Hf O O O O O O O Hf Hf O Hf O O O O O O O O O O O Hf O Hf O O O Hf Hf O Hf O Hf O O O O Hf O O O O O Hf Hf Hf O Hf O Hf O O O O O Hf Hf O Hf Hf Hf O Hf O Hf O O Ba O O O Rb Ba Rb O Ba Ba Ba O Ba O", "tags": "100110101110011100010110001110011100100000011001011110001000101100111110121121111111111222122111222222212111222122212121222111112221211222211122111111111111111", "positions_angstrom": [[8.322, 6.119, 14.634], [8.084, 5.656, 6.694], [2.458, 1.23, 7.891], [4.788, 4.061, 15.815], [4.131, 6.256, 10.065], [4.621, 7.228, 5.599], [2.472, 2.901, 9.941], [8.967, 0.831, 7.279], [3.755, 6.964, 12.664], [6.677, 8.213, 10.802], [2.14, 3.185, 11.512], [7.81, 8.662, 6.896], [7.625, 8.585, 8.529], [8.55, 6.478, 10.87], [3.138, 6.276, 11.388], [6.768, 9.374, 9.669], [8.011, 5.58, 8.323], [2.859, 3.557, 5.861], [8.404, 7.239, 6.367], [8.253, 8.018, 11.313], [5.014, 1.647, 7.337], [7.297, 0.058, 10.634], [4.937, 5.599, 15.446], [6.356, 9.006, 6.264], [0.539, 3.223, 8.059], [4.599, 8.04, 8.063], [7.109, 1.628, 11.042], [9.443, 4.258, 9.971], [9.896, 8.155, 15.019], [5.016, 5.669, 6.013], [3.93, 6.607, 8.489], [6.412, 1.985, 12.398], [1.226, 7.387, 9.316], [2.647, 4.746, 11.763], [9.648, 1.973, 6.33], [4.716, 5.544, 7.591], [0.522, 3.248, 11.721], [10.43, 6.488, 9.047], [6.643, 5.344, 5.929], [5.637, 10.237, 8.852], [2.336, 6.854, 8.247], [2.965, 3.714, 7.473], [6.07, 1.26, 8.484], [8.68, 2.038, 10.968], [8.442, 7.729, 14.516], [10.417, 3.417, 6.54], [4.815, 8.59, 6.533], [1.756, 4.079, 15.708], [9.85, 0.458, 8.573], [0.666, 0.376, 10.924], [1.781, 5.711, 15.435], [3.278, 3.448, 15.488], [1.77, 7.062, 10.84], [3.967, 4.629, 5.266], [7.546, 1.38, 7.837], [0.984, 8.976, 9.138], [6.642, 9.457, 16.426], [3.644, 0.997, 6.748], [3.87, 9.921, 6.318], [9.304, 4.615, 6.309], [2.815, 2.093, 12.407], [1.226, 3.705, 5.558], [9.088, 5.732, 9.517], [9.438, 3.402, 11.339], [8.76, 9.914, 6.491], [3.258, 1.998, 5.502], [10.408, 10.05, 9.848], [6.283, 0.335, 15.692], [6.12, 2.18, 9.809], [9.335, 8.968, 10.578], [0.609, 3.483, 14.773], [2.073, 2.758, 8.425], [8.753, 4.134, 12.561], [3.255, 9.092, 22.912], [8.508, 3.8, 19.647], [8.587, 7.744, 21.013], [1.503, 7.978, 23.197], [1.47, 7.704, 21.066], [10.378, 10.167, 19.032], [3.242, 2.429, 19.102], [10.141, 2.484, 19.129], [8.497, 5.215, 21.063], [5.013, 2.439, 21.021], [1.466, 5.187, 20.732], [3.264, 1.072, 20.523], [3.252, 6.262, 20.569], [5.231, 10.449, 20.261], [10.254, 0.065, 24.3], [8.502, 4.162, 24.726], [5.001, 4.162, 24.734], [3.115, 7.612, 19.001], [8.505, 1.356, 24.675], [1.505, 9.416, 24.724], [4.907, 7.726, 20.98], [5.232, 3.615, 17.305], [1.328, 3.91, 17.273], [10.252, 9.092, 22.911], [8.502, 9.414, 24.726], [5.002, 6.605, 24.676], [3.254, 5.312, 24.302], [10.25, 1.315, 22.715], [3.255, 0.061, 24.303], [1.5, 6.606, 24.669], [8.52, 2.435, 21.149], [1.499, 1.358, 24.673], [10.283, 1.097, 20.558], [10.235, 6.331, 20.619], [6.897, 4.959, 19.083], [6.753, 0.063, 24.302], [3.256, 3.842, 22.911], [8.501, 2.727, 23.2], [8.356, 10.47, 20.515], [6.749, 3.843, 22.913], [3.255, 1.315, 22.72], [5.004, 9.413, 24.729], [1.524, 3.719, 19.236], [6.748, 6.566, 22.72], [1.525, 10.429, 20.936], [6.75, 9.094, 22.91], [1.493, 2.42, 20.993], [10.253, 6.564, 22.716], [8.502, 7.978, 23.2], [6.752, 5.311, 24.304], [1.494, 9.008, 19.517], [5.041, 5.218, 20.785], [8.626, 8.956, 19.235], [6.773, 7.901, 19.196], [4.807, 8.797, 19.125], [1.506, 4.164, 24.726], [3.254, 6.566, 22.719], [5.006, 1.356, 24.678], [6.934, 2.389, 19.074], [8.504, 6.603, 24.67], [4.978, 3.767, 19.276], [6.752, 6.391, 20.588], [10.254, 3.84, 22.911], [5.003, 7.975, 23.201], [1.505, 2.726, 23.199], [10.254, 5.312, 24.299], [10.287, 7.666, 18.981], [6.744, 1.196, 20.654], [7.823, 9.724, 17.539], [5.002, 2.725, 23.203], [6.752, 1.317, 22.718], [3.29, 4.904, 19.036], [0.195, 5.632, 13.262], [7.156, 8.389, 15.3], [3.124, 10.116, 19.002], [10.058, 4.987, 19.056], [3.199, 10.371, 10.492], [4.615, 1.315, 13.915], [0.18, 0.926, 13.466], [5.834, 3.258, 14.858], [6.457, 5.041, 13.089], [10.076, 6.172, 16.742], [3.585, 7.473, 15.238], [8.275, 8.123, 12.904], [7.54, 2.242, 16.451], [5.269, 8.887, 17.145]]}, "structure_after_r2SCAN": {"cell_angstrom": [10.5, 10.5, 30.0], "elements": "O Si O Si O O O Si O O Si Si O O Si Si O Si O Si O O O O O O Si O O Si Si O Si O O O O O O O O O Si O Si Si Si Si O O O O O O O O Si Si O O O O Si Si O O Si O O O O Si O O Hf O Hf O O O O O O O Hf Hf O Hf O O O O O O O O O O O Hf O Hf O O O Hf Hf O Hf O Hf O O O O Hf O O O O O Hf Hf Hf O Hf O Hf O O O O O Hf Hf O Hf Hf Hf O Hf O Hf O O Ba O O O Rb Ba Rb O Ba Ba Ba O Ba O", "tags": "100110101110011100010110001110011100100000011001011110001000101100111110121121111111111222122111222222212111222122212121222111112221211222211122111111111111111", "positions_angstrom": [[8.606, 6.652, 14.967], [8.084, 5.656, 6.694], [2.458, 1.23, 7.891], [5.09, 4.763, 15.858], [4.149, 6.231, 10.051], [4.621, 7.228, 5.599], [2.377, 2.907, 9.978], [8.967, 0.831, 7.279], [3.842, 6.975, 12.613], [6.711, 8.382, 10.865], [2.056, 3.232, 11.564], [7.81, 8.662, 6.896], [7.625, 8.585, 8.529], [8.513, 6.586, 10.838], [3.16, 6.285, 11.366], [6.818, 9.437, 9.638], [8.011, 5.58, 8.323], [2.859, 3.557, 5.861], [8.404, 7.239, 6.367], [8.296, 8.128, 11.319], [5.014, 1.647, 7.337], [7.526, 0.164, 10.398], [5.264, 6.295, 15.456], [6.356, 9.006, 6.264], [0.539, 3.223, 8.059], [4.599, 8.04, 8.063], [7.0, 1.555, 11.091], [9.322, 4.289, 10.088], [10.042, 8.852, 14.84], [5.016, 5.669, 6.013], [3.93, 6.607, 8.489], [6.058, 1.406, 12.352], [1.233, 7.397, 9.315], [2.59, 4.797, 11.757], [9.648, 1.973, 6.33], [4.716, 5.544, 7.591], [0.436, 3.326, 11.831], [10.43, 6.488, 9.047], [6.643, 5.344, 5.929], [5.637, 10.237, 8.852], [2.336, 6.854, 8.247], [2.965, 3.714, 7.473], [6.07, 1.26, 8.484], [8.468, 2.214, 11.389], [8.608, 8.219, 14.574], [10.417, 3.417, 6.54], [4.815, 8.59, 6.533], [2.034, 4.819, 15.788], [9.85, 0.458, 8.573], [0.721, 0.458, 10.887], [2.044, 6.421, 15.369], [3.558, 4.192, 15.595], [1.803, 7.103, 10.837], [3.967, 4.629, 5.266], [7.546, 1.38, 7.837], [0.984, 8.976, 9.138], [7.005, 10.132, 16.434], [3.644, 0.997, 6.748], [3.87, 9.921, 6.318], [9.304, 4.615, 6.309], [2.766, 2.204, 12.519], [1.226, 3.705, 5.558], [9.069, 5.76, 9.536], [9.339, 3.565, 11.541], [8.76, 9.914, 6.491], [3.258, 1.998, 5.502], [10.467, 10.094, 9.839], [6.752, 1.064, 15.758], [6.105, 2.188, 9.815], [9.434, 9.01, 10.631], [0.904, 4.104, 14.921], [2.073, 2.758, 8.425], [8.758, 4.439, 12.738], [3.575, 9.909, 23.007], [8.824, 4.632, 19.732], [8.921, 8.564, 21.101], [1.822, 8.795, 23.292], [1.791, 8.523, 21.172], [10.706, 10.99, 19.144], [3.555, 3.25, 19.176], [10.475, 3.309, 19.224], [8.814, 6.032, 21.155], [5.333, 3.275, 21.097], [1.789, 6.009, 20.81], [3.594, 1.902, 20.603], [3.582, 7.09, 20.664], [5.564, 11.283, 20.322], [10.573, 0.882, 24.395], [8.822, 4.98, 24.821], [5.321, 4.979, 24.828], [3.44, 8.44, 19.105], [8.824, 2.174, 24.77], [1.825, 10.234, 24.819], [5.218, 8.55, 21.078], [5.584, 4.381, 17.347], [1.649, 4.809, 17.366], [10.572, 9.909, 23.006], [8.822, 10.231, 24.821], [5.322, 7.422, 24.771], [3.574, 6.129, 24.397], [10.57, 2.132, 22.81], [3.575, 0.878, 24.398], [1.82, 7.423, 24.764], [8.841, 3.262, 21.236], [1.819, 2.175, 24.767], [10.598, 1.919, 20.644], [10.559, 7.152, 20.71], [7.2, 5.783, 19.18], [7.073, 0.88, 24.397], [3.575, 4.66, 23.006], [8.821, 3.544, 23.295], [8.647, 11.305, 20.531], [7.069, 4.66, 23.008], [3.574, 2.132, 22.815], [5.323, 10.23, 24.824], [1.849, 4.548, 19.333], [7.067, 7.383, 22.815], [1.852, 11.262, 21.045], [7.07, 9.911, 23.005], [1.817, 3.248, 21.081], [10.572, 7.382, 22.811], [8.821, 8.795, 23.295], [7.071, 6.128, 24.399], [1.825, 9.841, 19.638], [5.366, 6.034, 20.882], [8.957, 9.748, 19.309], [7.08, 8.736, 19.331], [5.129, 9.625, 19.198], [1.826, 4.981, 24.821], [3.574, 7.383, 22.813], [5.326, 2.173, 24.773], [7.278, 3.203, 19.137], [8.824, 7.42, 24.765], [5.311, 4.597, 19.345], [7.064, 7.213, 20.688], [10.574, 4.658, 23.006], [5.323, 8.792, 23.296], [1.824, 3.544, 23.294], [10.574, 6.129, 24.394], [10.636, 8.488, 19.08], [7.063, 2.034, 20.737], [8.277, 10.232, 17.478], [5.322, 3.542, 23.298], [7.071, 2.134, 22.813], [3.633, 5.73, 19.126], [0.289, 5.926, 13.292], [7.328, 9.007, 15.261], [3.441, 10.95, 19.098], [10.363, 5.82, 19.136], [3.337, 10.577, 10.664], [4.612, 1.877, 14.259], [-0.015, 0.857, 13.401], [6.04, 3.894, 14.846], [6.608, 5.776, 13.143], [10.481, 7.054, 16.832], [3.869, 8.072, 14.989], [8.282, 8.173, 12.92], [7.909, 3.085, 16.423], [5.619, 9.696, 17.224]]}, "run_times": ["melt and quench of 2 cells with the learned potential PET-MAD, 64 runs (159 atoms): 1,761 to 6,635 s each on 4 vCPUs (AMD EPYC, Intel Xeon).", "r²SCAN relaxation, 123 runs (159 atoms): 126 to 4,817 s each on 16 vCPUs (AMD EPYC, Intel Xeon).", "HSE06 single point, 4 runs (159 atoms): 655 to 1,001 s each on 16 vCPUs (Intel Xeon)."]}